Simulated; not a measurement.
{"formula": "ZrSb2", "space_group": "I4/mcm", "property": "optical response and colour of a metal", "method": {"name": "r²SCAN", "program": "dft", "known_error": "In our tests on 21 metals, its reflectance near 633 nm missed the measured one by 4 percentage points in the median, but by 19 to 28 in copper, TiN and AuAl₂, and in an earlier test by 38 in VN."}, "notes": ["The spectrum is that of independent particles, without local fields or spin–orbit coupling. The free electrons' damping isn't calculated, but taken as 0.1 eV. The transitions between bands are smeared by 0.1 eV, and their lifetimes, which would smooth peaks and dips, are left out.", "A reflectance is a flat surface's at normal incidence, and the colour is that of its mirror reflection in daylight. They and ε are means over polarisations. The film is free-standing and has that mean ε, and the sunlight is AM1.5G. The sphere is far smaller than the wavelength, and a value for a range is a mean over photon energy.", "The lowest plasmon is taken as the first energy at which ε₁ rises through zero with an ε₂ under 2, or under 5 if that zero is sharp. The strongest peak of energy loss can lie far higher. Over 8 eV ε₁ often grazes zero, so the plasmon can be many eV wide, and another zero could have counted. Its energy hasn't been tested against measurement."], "structure": {"cell": {"a": 6.834, "c": 6.28}, "sites": [["Zr", "4a", 0, 0, 0.25], ["Sb", "8h", 0.1472, 0.6472, 0]], "relaxed_in": "r²SCAN", "starting_structure": "a calculated one from the Alexandria database"}, "values": {"unscreened_plasma_energy_of_free_electrons_eV": 1.56, "polarisation_of_plasmon_and_onset": "none, as they are those of the mean ε", "lowest_plasmon_eV": 17.0, "interband_onset_eV": null, "reflectance_percent": {"450 nm": 52, "550 nm": 57, "633 nm": 51, "650 nm": 52}, "permittivity_at_633_nm": {"ε1": 16, "ε2": 22}, "interband_ε2": {"0.5 eV": 26, "0.75 eV": 16, "1 eV": 14, "1.25 eV": 18, "1.5 eV": 27, "2 eV": 23, "3 eV": 20, "5 eV": 12}, "colour_CIELAB": {"L*": 79, "a*": -4, "b*": 3, "C*": 5}, "sunlight_absorbed_by_an_opaque_piece_percent": 48, "daylight_through_a_10_nm_film_percent": 16, "width_of_hyperbolic_range_eV": 0.0, "absorption_of_a_small_sphere_in_water_um2_per_um3": {"400 to 700 nm": 9.1, "700 to 1350 nm": 2.4}, "mean_interband_ε2_from_800_to_2500_nm": 19}, "ground_state": {"method": "r²SCAN", "program": "dft", "energy_above_hull_meV_per_atom": 32, "magnetic_order": "none"}, "notes_on_the_results": {"notes": ["The free electrons' plasma energy is 1.56 eV (1.5 across c and 1.6 along c). The mean ε₁ first rises through zero at 0.18 eV, but with an ε₂ of 66 that is too damped to count as a plasmon. The lowest zero that is sharp, or has little loss, is the plasmon at 17.00 eV.", "Up to 8 eV, the mean ε₂ of the transitions between bands has local peaks of 27 at 1.6 eV, 30 at 2.3 eV, 22 at 3.7 eV and 5.1 at 7.4 eV. It is already over 1 at 0.3 eV, the lowest energy that is looked at, so no onset is given. A clear window, in which it stays under 1 just above the plasmon, is looked for only where the plasmon lies under 5 eV.", "At 633 nm, depending on the polarisation, it reflects 49% across c and 56% along c, a contrast of 8 points by the unrounded values.", "The absorption of a small sphere of it in water has no strong, clear peak between 0.5 and 5 eV, but rises to 43 μm² per μm³ by 5 eV. The sphere's plasmon needs ε₁ near −3.5 and a small ε₂.", "From 2.28 eV to 3.04 eV, ε₁ is negative for one polarisation and positive for another, and that is the widest of several such stretches. But to count as hyperbolic it has to be larger in size than ε₂ in both, and no such range is 0.05 eV wide. Within that stretch it comes nearest at 2.56 eV, where ε is 8.7 + 22i across c and −2.9 + 22i along c.", "The remaining notes are on the crystal's structure and ground state.", "The crystal lies 32 meV per atom above another structure of this formula, a measured one (COD 1540268) in space group Pnnm."]}, "run_times": {"this_property": ["r²SCAN single point with independent-particle optics (6 atoms, 8×8×8 k-mesh, 95 bands, k·p interpolation between the k-points): 49 s on 4 vCPUs (AMD EPYC)."]}}